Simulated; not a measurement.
{"formula": "Zr2CN", "space_group": "P4/mmm", "property": "relaxed structure and formation energy", "method": {"name": "r²SCAN", "program": "dft", "known_error": "On compounds other than oxides and halides in our tests, it missed measured formation enthalpies by 0.06 eV per atom and volumes by 1.6% on average. Its competing phases and elements may have used any of our builds. Put on one zero, their energies agreed within 0.13 meV per atom in nine of ten, but about one magnetic run in fifty ended in another state."}, "notes": ["A learned potential took the relaxation's first steps, and DFT finished it. No distortion of lower symmetry was looked for, except any that an order of spins or orbitals brings, so the crystal may be unstable against one.", "The hull is built from a list of measured and predicted phases of these elements, in the same method. Most of those were relaxed by a learned potential and then loosely by DFT, which in a few left the potential's cell as it was.", "In our tests the cohesive energies of 22 transition metals missed by 0.4 eV per atom on average, and a compound carries its elements' errors in proportion.", "The states at the Fermi level are averaged over about 0.1 eV.", "A label such as Zr1 counts that element's sites, in the structure's order.", "The formation energy is relative to ω-Zr (lower in r²SCAN than its usual form), graphite and N₂ molecules."], "caution": "Some of these results are doubtful; see the notes after them.", "structure": {"cell": {"a": 3.289, "c": 4.642}, "sites": [["Zr", "1a", 0, 0, 0], ["Zr", "1d", 0.5, 0.5, 0.5], ["C", "1b", 0, 0, 0.5], ["N", "1c", 0.5, 0.5, 0]], "relaxed_in": "r²SCAN", "before_relaxation": {"source": "a calculated one from the Open Quantum Materials Database", "space_group": "P4/mmm", "cell": {"a": 3.298, "c": 4.662}, "sites": [["Zr", "1a", 0, 0, 0], ["Zr", "1d", 0.5, 0.5, 0.5], ["C", "1b", 0, 0, 0.5], ["N", "1c", 0.5, 0.5, 0]]}}, "values": {"formation_energy_eV_per_atom": -1.524, "energy_above_hull_meV_per_atom": 9, "cohesive_energy_eV_per_atom": 7.47, "band_gap_eV": 0.0, "states_at_fermi_level_per_eV_per_atom": 0.24, "unenhanced_sommerfeld_coefficient_mJ_per_K2_per_mol_of_atoms": 0.56, "density_g_per_cm3": 6.89, "volume_Å3_per_atom": 12.55, "magnetic_order": "none", "dimensions_of_bonding": 3, "is_polar": false, "nearest_neighbours_Å": {"Zr–C": 2.32, "Zr–N": 2.32}, "neighbours": {"Zr1": "2 C at 2.32 Å, 4 N at 2.33 Å and 12 Zr at 3.29 Å [ZrC₂N₄ octahedron]", "Zr2": "2 N at 2.32 Å, 4 C at 2.33 Å and 12 Zr at 3.29 Å [ZrN₂C₄ octahedron]", "C": "6 Zr (2 at 2.32 and 4 at 2.33 Å)", "N": "6 Zr (2 at 2.32 and 4 at 2.33 Å)"}, "lowest_mixture_of_other_formulas": [{"formula": "Zr3CN2", "space_group": "Immm", "share_of_atoms": 0.5, "formation_energy_eV_per_atom": -1.675, "structure_is_from": "Alexandria"}, {"formula": "Zr3C2N", "space_group": "C2/c", "share_of_atoms": 0.5, "formation_energy_eV_per_atom": -1.371, "structure_is_from": "OQMD"}], "energy_above_that_mixture_meV_per_atom": -1}, "notes_on_the_results": {"notes": ["Through its 2 C and 4 N, Zr1 shares edges with 12 Zr, and corners with 6 Zr (Zr–C/N–Zr 180°). Through its 4 C and 2 N, Zr2 shares edges with 12 Zr, and corners with 6 Zr (Zr–N/C–Zr 180°).", "The crystal lies 9 meV per atom above another structure of this formula, one from our own calculations in space group I4_1/amd. That structure has a formation energy of −1.534 eV per atom and 12.6 Å³ per atom, and is listed with 8 atoms in its primitive cell. On its own mesh of k-points, that structure's gap is zero in r²SCAN.", "No lower state came from starting with parallel spins."]}, "run_times": {"relaxation_and_ground_state": ["The learned potential PET-MAD, first guess at the structure, which DFT may not use (4 atoms): 11 s on 4 vCPUs (Intel Xeon).", "r²SCAN single point, 4 runs (4 atoms): from 5 s (245 k-points, spin-polarised) to 6 s (640 k-points, spin-polarised, light settings) on 4 vCPUs (AMD EPYC), summing to 22 s.", "r²SCAN relaxation (4 atoms, 720 k-points, 5 steps): 8 s on 4 vCPUs (AMD EPYC).", "r²SCAN relaxation (4 atoms, 3,920 k-points, 4 steps): 7 s on 16 vCPUs (AMD EPYC).", "r²SCAN single point with band energies (4 atoms, 864 k-points, bands at 356 k-points): 9 s on 4 vCPUs (AMD EPYC).", "Together these used 5.2 vCPU-minutes."]}}